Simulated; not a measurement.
{"material": "K(110) on BaF₂(111) (fluorite structure)", "family": "metal films on oxides and halides", "design": {"metal": "K(110)", "substrate": "BaF2(111)"}, "interface": "K(110) on BaF₂(111) (fluorite structure)", "metal_structure": "bcc", "model": "A clean film on a clean face, at 0 K. It is strained to a common cell with at least six of its atoms to a layer, and never to a smaller one or a multiple of that, even where the two lattices match, so it usually meets the face at many different sites. The work of adhesion is the work to part them, or twice the metal's surface energy if that is less. The contact angle follows from it by the Young–Dupré equation.", "method": "r²SCAN+rVV10 with PAW at 450 eV, in the DFT code. The learned potential PET-MAD searched for the face's reconstruction and the film's placing, and DFT relaxed the lowest that it found, with the ceramic's lower half held and the film's outer layers rigid. There is no dipole correction. The metal's surface energy is for the film's own strain, by r²SCAN+rVV10, with its own PAW datasets and a smooth cutoff centred on 300 eV. The crystal was strained in the plane as the film is, and its planes' spacing was relaxed. A slab of eight such planes, with one cell in the plane and so no room to reconstruct, was relaxed, and counted from that crystal. With no strain that method gives 0.14 J/m², against 0.13 at 450 eV in the DFT code. Each material's crystal, the ceramic's surface energy and an insulator's band edges were calculated once beforehand, and aren't among this design's timed runs. The crystals and edges are from the DFT code, and a surface energy whose method isn't given above is from the DFT code.", "check_against_measurements": {"summary": "The work of adhesion was compared with published wetting, mostly read at second hand (Harding 1970, Ogino 1973, Li 1992, Gladkikh 2015, and others). Nearly all is of liquid drops, whose works were divided by 0.78, the median ratio of the liquids' measured tensions to the calculated surface energies. On 46 pairs, changes were 0.73 J/m² off, against 0.84 for predicting none, but changes of substrate alone were no better than predicting none, and Fe, Co and Ni on silica came out about 1 J/m² too low. So the least change is supported only for a change of metal. A single contact angle, fitted to all pairs, does better, at 0.60. Pairs that reacted in the laboratory were left out, though some are allowed here, such as Ti on MgO. The angle was not scored, and the height and the barrier are unchecked. Three pairs that were found later, on Y₂O₃ and BaTiO₃, were missed by 0.4 to 0.6 J/m², and leave those figures nearly as they are. Only 16 of the listed crystals were compared, so the rest are unchecked, as are films of Sb, Bi and compounds.", "properties": {"work of adhesion": {"bar": "missed, with an error in a change of 0.73 J/m² where at most 0.45 was allowed, and 73% of signs right where 80% were needed", "least_change_taken_as_resolved": "0.8 J/m²"}}, "failed": {"a work of adhesion's change between two substrates": "an error in a change of 0.68 J/m², against a bar of 0.45 and 0.60 for predicting no change"}}, "caution": "Some of these results are doubtful; see the notes after them.", "work_of_adhesion_J_per_m2": 0.24, "work_to_part_J_per_m2": 0.24, "work_to_part_before_sides_relax_J_per_m2": 0.29, "work_to_part_by_PET_MAD_J_per_m2": 0.36, "given_back_as_sides_relax_J_per_m2": {"film": 0.03, "ceramic": 0.02}, "contact_angle_degrees": 54, "metal_surface_energy_J_per_m2": 0.15, "ceramic_surface_energy_mean_of_both_faces_J_per_m2": 0.43, "first_layer_above_highest_ceramic_atom_angstrom": 2.66, "first_layer_to_nearest_ceramic_atom": {"K–F": {"least_angstrom": 2.69, "mean_angstrom": 2.71, "film_atoms": 7, "film_atoms_near_the_least": 7, "near_means_within_angstrom": 0.35}, "K–Ba": {"least_angstrom": 4.17, "mean_angstrom": 4.3, "film_atoms": 7, "film_atoms_near_the_least": 7, "near_means_within_angstrom": 0.35}}, "in_the_top_angstrom_of_a_cell_of_the_bare_face": "1 F and 1 Ba", "area_angstrom2": 131.5, "film_principal_strains": [0.0065, -0.0608], "angle_as_laid_between_film_shortest_in_plane_bond_and_face_shortest_repeat_degrees": 0.0, "k_mesh": [6, 1, 1], "electron_barrier_with_HSE06_edges_eV": 1.36, "ceramic_HSE06_gap_on_its_mesh_eV": 8.87, "barrier_range_over_the_middle_atoms_eV": 0.19, "barrier_definition": "The bulk's HSE06 conduction edge, lined up on the electrostatic potential at the slab's middle atoms, less the slab's r²SCAN+rVV10 Fermi level. The range is the span of those atoms' line-ups. That span is between single sites of a thin, relaxed slab, and isn't the mean's error. In 173 test designs the innermost atoms alone moved the mean by at most about 0.25 eV.", "bulk_HSE06_and_r2SCAN_edges_seconds_on_16_CPUs": 5, "structure_relaxed_by_PET_MAD": {"cell_angstrom": [[4.357, 0.0, 0.0], [0.0, 30.185, 0.0], [0.0, 0.0, 34.155]], "elements": ["F", "F", "F", "F", "F", "F", "F", "F", "Ba", "Ba", "Ba", "Ba", "Ba", "Ba", "Ba", "Ba", "F", "F", "F", "F", "F", "F", "F", "F", "F", "F", "F", "F", "F", "F", "F", "F", "Ba", "Ba", "Ba", "Ba", "Ba", "Ba", "Ba", "Ba", "F", "F", "F", "F", "F", "F", "F", "F", "F", "F", "F", "F", "F", "F", "F", "F", "Ba", "Ba", "Ba", "Ba", "Ba", "Ba", "Ba", "Ba", "F", "F", "F", "F", "F", "F", "F", "F", "K", "K", "K", "K", "K", "K", "K", "K", "K", "K", "K", "K", "K", "K", "K", "K", "K", "K", "K", "K", "K", "K", "K", "K", "K", "K", "K", "K"], "positions_angstrom": [[0.006, 25.154, 5.5], [2.184, 28.927, 5.5], [0.006, 17.608, 5.5], [2.184, 21.381, 5.5], [0.006, 10.062, 5.5], [2.184, 13.835, 5.5], [0.006, 2.515, 5.5], [2.184, 6.288, 5.5], [2.18, 23.896, 6.322], [0.002, 27.669, 6.322], [2.18, 16.35, 6.322], [0.002, 20.123, 6.322], [2.18, 8.804, 6.322], [0.002, 12.577, 6.322], [2.18, 1.257, 6.322], [0.002, 5.03, 6.322], [0.006, 22.639, 7.232], [2.184, 26.412, 7.232], [0.006, 15.093, 7.232], [2.184, 18.866, 7.232], [0.006, 7.547, 7.232], [2.184, 11.32, 7.232], [0.006, 0.0, 7.232], [2.184, 3.774, 7.232], [2.18, 23.897, 8.972], [0.002, 27.67, 8.972], [2.18, 16.351, 8.972], [0.002, 20.124, 8.972], [2.18, 8.805, 8.972], [0.002, 12.578, 8.972], [2.18, 1.259, 8.972], [0.002, 5.032, 8.972], [0.0, 22.639, 9.886], [2.178, 26.412, 9.886], [0.0, 15.092, 9.886], [2.178, 18.866, 9.886], [0.0, 7.546, 9.886], [2.178, 11.319, 9.886], [0.0, 0.0, 9.886], [2.178, 3.773, 9.886], [0.004, 25.154, 10.9], [2.181, 28.932, 10.897], [0.001, 17.622, 10.902], [2.182, 21.382, 10.908], [0.004, 10.053, 10.871], [2.181, 13.832, 10.877], [0.004, 2.526, 10.904], [2.184, 6.293, 10.905], [-0.0, 22.629, 12.672], [2.181, 26.417, 12.667], [0.001, 15.109, 12.636], [2.172, 18.842, 12.676], [0.009, 7.566, 12.665], [2.187, 11.296, 12.609], [-0.001, 30.215, 12.667], [2.18, 3.818, 12.681], [0.004, 25.149, 13.47], [2.18, 28.949, 13.464], [-0.007, 17.578, 13.474], [2.174, 21.361, 13.478], [0.01, 10.102, 13.434], [2.18, 13.796, 13.444], [0.002, 2.557, 13.476], [2.187, 6.339, 13.476], [2.184, 23.881, 14.595], [0.002, 27.684, 14.569], [2.17, 16.282, 14.616], [-0.004, 20.096, 14.602], [2.188, 8.891, 14.606], [0.005, 12.567, 14.389], [2.177, 1.296, 14.584], [0.011, 5.096, 14.599], [6.594, 23.812, 17.235], [4.332, 19.848, 17.242], [6.426, 15.756, 17.18], [6.613, 9.532, 17.144], [4.413, 5.386, 17.202], [6.517, 1.401, 17.216], [4.393, 27.698, 17.183], [4.842, 25.595, 21.128], [6.39, 21.321, 21.144], [8.054, 17.08, 21.152], [4.384, 12.684, 20.49], [4.97, 8.312, 21.116], [6.648, 4.077, 21.114], [3.963, -0.182, 21.155], [7.754, 23.556, 24.906], [4.642, 19.243, 24.906], [5.887, 14.931, 24.906], [7.132, 10.619, 24.906], [4.02, 6.307, 24.906], [5.264, 1.995, 24.906], [6.509, 27.868, 24.906], [4.953, 25.712, 28.654], [6.198, 21.4, 28.654], [7.443, 17.087, 28.654], [4.331, 12.775, 28.654], [5.576, 8.463, 28.654], [6.82, 4.151, 28.654], [3.708, -0.161, 28.654]]}, "structure_relaxed_by_DFT": {"cell_angstrom": [[4.357, 0.0, 0.0], [0.0, 30.185, 0.0], [0.0, 0.0, 34.155]], "elements": ["F", "F", "F", "F", "F", "F", "F", "F", "Ba", "Ba", "Ba", "Ba", "Ba", "Ba", "Ba", "Ba", "F", "F", "F", "F", "F", "F", "F", "F", "F", "F", "F", "F", "F", "F", "F", "F", "Ba", "Ba", "Ba", "Ba", "Ba", "Ba", "Ba", "Ba", "F", "F", "F", "F", "F", "F", "F", "F", "F", "F", "F", "F", "F", "F", "F", "F", "Ba", "Ba", "Ba", "Ba", "Ba", "Ba", "Ba", "Ba", "F", "F", "F", "F", "F", "F", "F", "F", "K", "K", "K", "K", "K", "K", "K", "K", "K", "K", "K", "K", "K", "K", "K", "K", "K", "K", "K", "K", "K", "K", "K", "K", "K", "K", "K", "K"], "positions_angstrom": [[0.006, 25.154, 5.5], [2.184, 28.927, 5.5], [0.006, 17.608, 5.5], [2.184, 21.381, 5.5], [0.006, 10.062, 5.5], [2.184, 13.835, 5.5], [0.006, 2.515, 5.5], [2.184, 6.288, 5.5], [2.18, 23.896, 6.322], [0.002, 27.669, 6.322], [2.18, 16.35, 6.322], [0.002, 20.123, 6.322], [2.18, 8.804, 6.322], [0.002, 12.577, 6.322], [2.18, 1.257, 6.322], [0.002, 5.03, 6.322], [0.006, 22.639, 7.232], [2.184, 26.412, 7.232], [0.006, 15.093, 7.232], [2.184, 18.866, 7.232], [0.006, 7.547, 7.232], [2.184, 11.32, 7.232], [0.006, 0.0, 7.232], [2.184, 3.774, 7.232], [2.18, 23.897, 8.972], [0.002, 27.67, 8.972], [2.18, 16.351, 8.972], [0.002, 20.124, 8.972], [2.18, 8.805, 8.972], [0.002, 12.578, 8.972], [2.18, 1.259, 8.972], [0.002, 5.032, 8.972], [0.0, 22.639, 9.886], [2.178, 26.412, 9.886], [0.0, 15.092, 9.886], [2.178, 18.866, 9.886], [0.0, 7.546, 9.886], [2.178, 11.319, 9.886], [0.0, 0.0, 9.886], [2.178, 3.773, 9.886], [0.002, 25.154, 10.81], [2.179, 28.931, 10.809], [-0.001, 17.619, 10.816], [2.179, 21.379, 10.817], [0.002, 10.051, 10.785], [2.178, 13.833, 10.79], [-0.0, 2.522, 10.815], [2.18, 6.294, 10.821], [0.003, 22.627, 12.542], [2.184, 26.419, 12.539], [-0.001, 15.118, 12.511], [2.173, 18.835, 12.556], [0.004, 7.557, 12.536], [2.186, 11.282, 12.494], [-0.0, 30.215, 12.54], [2.176, 3.818, 12.547], [0.008, 25.151, 13.448], [2.18, 28.951, 13.445], [-0.007, 17.573, 13.459], [2.179, 21.358, 13.455], [0.009, 10.083, 13.404], [2.18, 13.796, 13.407], [-0.003, 2.56, 13.454], [2.182, 6.339, 13.461], [2.189, 23.881, 14.345], [0.003, 27.683, 14.335], [2.166, 16.267, 14.397], [-0.001, 20.086, 14.361], [2.192, 8.892, 14.386], [0.002, 12.568, 14.089], [2.174, 1.298, 14.344], [0.002, 5.094, 14.371], [6.599, 23.818, 17.062], [4.361, 19.877, 17.081], [6.443, 15.812, 17.054], [6.612, 9.474, 17.03], [4.363, 5.348, 17.07], [6.49, 1.396, 17.056], [4.355, 27.699, 17.026], [4.851, 25.615, 21.001], [6.371, 21.353, 21.012], [8.019, 17.113, 21.011], [4.378, 12.684, 20.382], [5.002, 8.276, 20.994], [6.684, 4.049, 21.005], [3.911, -0.206, 21.012], [7.753, 23.545, 24.846], [4.641, 19.233, 24.846], [5.886, 14.92, 24.846], [7.131, 10.608, 24.846], [4.019, 6.296, 24.846], [5.264, 1.984, 24.846], [6.509, 27.857, 24.846], [4.953, 25.701, 28.594], [6.197, 21.389, 28.594], [7.442, 17.077, 28.594], [4.33, 12.764, 28.594], [5.575, 8.452, 28.594], [6.82, 4.14, 28.594], [3.708, -0.172, 28.594]]}, "notes_on_the_results": {"warnings": ["The first layer's atoms have moved sideways against one another by 1.3 Å in rms, so that layer has turned or rearranged under the rest of the film, and the results are for that structure. In PET-MAD this placing takes 0.36 J/m² to part, against a median of 0.36 for all 16.", "To fit the cell, the film's area is reduced by over 5%. The metal's surface energy is that strained film's. The comparison with measurements used unstrained ones, so it doesn't test this one.", "The work to part, the contact angle and any cap on the work of adhesion are the strained film's too. A thick film or a drop would shed the strain, and its values would need a less strained cell."]}, "run_times": ["search of a film's placings with PET-MAD (100 atoms): 70 s on 16 vCPUs (AMD EPYC).", "r²SCAN+rVV10 relaxation of a slab, 5 runs (28 to 100 atoms): 32 to 541 s each on 16 vCPUs (AMD EPYC, Intel Xeon).", "r²SCAN+rVV10 levels of a slab (100 atoms): 239 s on 16 vCPUs (Intel Xeon).", "r²SCAN+rVV10 relaxation of a metal's crystal and slab, 2 runs (8 atoms): 7 to 12 s each on 16 vCPUs (AMD EPYC)."]}